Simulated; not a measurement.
{"formula": "C24H37AuCl4O10", "space_group": "P-1", "property": "Bader charges", "method": {"name": "r²SCAN+rVV10, with Bader's analysis of the density", "program": "our DFT code", "known_error": "In our tests on over 100 crystals, our DFT code's and VASP's mean charges of an element differed by 0.01 e in the median, and by about 0.3 e at most, in perchlorates, where our DFT code's match a calculation with all the electrons."}, "notes": ["Sites are numbered by element in the order of the structure's list, and are given only where an element's atoms differ by 0.05 e or more.", "A Bader charge is not an oxidation state: in a salt it's usually smaller, and in an alloy it also counts how the atoms share the space.", "Our own script averages the atoms' charges, and gives any maximum of the density on a bond between two like atoms of a non-metal or metalloid to those atoms.", "The values leave out spin–orbit coupling."], "caution": "The crystal's structure or ground state is in some doubt; see the notes after the results.", "values": {"mean_charges_e": {"Au": 0.81, "H": 0.13, "C": 0.32, "O": -1.17, "Cl": -0.42}, "charges_of_unlike_sites_e": {"H1": 0.68, "H2": 0.08, "H3": 0.05, "H4": 0.05, "H5": 0.04, "H6": 0.03, "H7": 0.03, "H8": 0.05, "H9": 0.06, "H10": 0.04, "H11": 0.65, "H12": 0.06, "H13": 0.03, "H14": 0.05, "H15": 0.67, "H16": 0.04, "H17": 0.07, "H18": 0.06, "H19": 0.06, "C1": 0.46, "C2": -0.03, "C3": -0.02, "C4": 0.49, "C5": 0.49, "C6": -0.01, "C7": 0.53, "C8": -0.02, "C9": 0.49, "C10": 0.48, "C11": 0.46, "C12": 0.5, "O1": -1.15, "O2": -1.16, "O3": -1.25, "O4": -1.13, "O5": -1.14}, "mean_basin_volumes_Å3": {"Au": 21.1, "H": 5.7, "C": 8.8, "O": 13.4, "Cl": 30.3}}, "structure": {"cell": {"a": 7.578, "b": 8.305, "c": 11.622, "alpha": 85.76, "beta": 89.23, "gamma": 74.53}, "sites": [["Au", "1a", 0, 0, 0], ["H", "1h", 0.5, 0.5, 0.5], ["H", "2i", 0.0268, 0.563, 0.6381], ["H", "2i", 0.0643, 0.5897, 0.2876], ["H", "2i", 0.037, 0.1463, 0.7612], ["H", "2i", 0.108, 0.8376, 0.7703], ["H", "2i", 0.1666, 0.4983, 0.8278], ["H", "2i", 0.1928, 0.2957, 0.1847], ["H", "2i", 0.2268, 0.2797, 0.8144], ["H", "2i", 0.2598, 0.6846, 0.6059], ["H", "2i", 0.2717, 0.0118, 0.2757], ["H", "2i", 0.2974, 0.4162, 0.5039], ["H", "2i", 0.3335, 0.8376, 0.4303], ["H", "2i", 0.3518, 0.6782, 0.2507], ["H", "2i", 0.3574, 0.4922, 0.0918], ["H", "2i", 0.3904, 0.4242, 0.3809], ["H", "2i", 0.4064, 0.6069, 0.8798], ["H", "2i", 0.4092, 0.1797, 0.136], ["H", "2i", 0.4862, 0.0318, 0.3269], ["H", "2i", 0.504, 0.2895, 0.8649], ["C", "2i", 0.0605, 0.4338, 0.6747], ["C", "2i", 0.1013, 0.0798, 0.6884], ["C", "2i", 0.1406, 0.9055, 0.693], ["C", "2i", 0.1468, 0.1668, 0.5912], ["C", "2i", 0.2086, 0.4012, 0.766], ["C", "2i", 0.2248, 0.8198, 0.6009], ["C", "2i", 0.2273, 0.0799, 0.4959], ["C", "2i", 0.2681, 0.9064, 0.5019], ["C", "2i", 0.3353, 0.2352, 0.2108], ["C", "2i", 0.3442, 0.0994, 0.3049], ["C", "2i", 0.4645, 0.4614, 0.1584], ["C", "2i", 0.4788, 0.6215, 0.206], ["O", "2i", 0.1163, 0.3373, 0.5768], ["O", "2i", 0.256, 0.1787, 0.4031], ["O", "2i", 0.3661, 0.4794, 0.4549], ["O", "2i", 0.3766, 0.4062, 0.7117], ["O", "2i", 0.4166, 0.3574, 0.2504], ["Cl", "2i", 0.0531, 0.7133, 0.0101], ["Cl", "2i", 0.3074, 0.9737, 0.9816]], "relaxed_in": "r²SCAN+rVV10", "starting_structure": "a measured one from the Crystallography Open Database"}, "ground_state": {"method": "r²SCAN+rVV10", "program": "our DFT code", "energy_above_hull_meV_per_atom": 211, "magnetic_order": "none"}, "notes_on_the_results": {"notes": ["The remaining notes are on the crystal's structure and ground state.", "In r²SCAN+rVV10, a gap as narrow as this crystal's is often half the real one, or less."]}, "run_times": {"this_property": ["Our DFT code, r²SCAN+rVV10 single point with Bader charges (76 atoms, 60 k-points): 55 s on 16 vCPUs (Intel Xeon)."]}}